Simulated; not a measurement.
{"property": "capture of carriers at a defect's level", "host": "monoclinic HfO₂", "formula": "HfO2", "space_group": "P2_1/c", "defect": "N on a site of O next to N on a site of O", "symbol": "N_O–N_O", "level": "(+3/+2)", "lies_on": "site 2 of O's 2 kinds (3 Hf at a mean 2.08 Å in the crystal) and site 2 of O's 2 kinds (3 Hf at a mean 2.08 Å in the crystal)", "method": "Every value is calculated by DFT, and not measured, in our plane-wave PAW DFT code. Each is under its method's name: the screened hybrid HSE06; DD-r²SCAN, which is r²SCAN with a share of 1/ε∞ = 0.22 of unscreened exact exchange; the middle-range hybrid HISS; or plain r²SCAN, whose gap is too narrow. The cell has 144 sites, on r²SCAN's lattice, with one mean-value k-point and smooth cutoffs centred on 510 eV (HSE06 and HISS) and 540 eV (DD-r²SCAN and r²SCAN). Each charge's start came from a search of many sites, shapes and spins in r²SCAN and HSE06, on an earlier build. HSE06 relaxed those starts. To find two states that a downhill path joins, one charge's structure is then given the other charge and relaxed. Each method relaxed both states at those spins, and followed each along the line through the minima, with closed shells kept unpolarised. Lower electronic states were searched for at both minima's structures, and not at the other points. The points take a looser SCF tolerance than the default, which moved a test's energy by under 0.2 meV. Where the carrier leaves its orbital on the defect, the difference of the two curves is extended as a straight line. Levels have Kumagai and Oba's correction (Phys. Rev. B 89, 195205), and count from that method's own band edges. The ions beyond the cell are added, as a second vibration that a point charge displaces, to the relaxation energies, Huang–Rhys factors, light, barriers and cross-sections. Cross-sections follow Alkauskas, Yan and Van de Walle (Phys. Rev. B 90, 075202), on each method's anharmonic curves. All take HSE06's electron–phonon coupling with the bands within 26 meV of the edge, uncorrected for the cell's charge, and a point charge's Sommerfeld factor at HSE06's harmonic mean mass. That analysis is by our own code. There is no spin–orbit coupling, dispersion term, vibrational entropy or narrowing of the gap by vibrations.", "lab_check": {"result": "This kind missed most of the marks that were set before it was compared with measurements. Only its levels passed. The figures are HSE06's, mostly for Si, Ge and GaN, and no gate oxide or silicon nitride was checked.", "levels": "Passed in HSE06 and DD-r²SCAN, and missed in the other two. 55 of 57 were found, and missed by 0.13 eV on average (10% of the gap), and by up to 0.67. DD-r²SCAN's missed by 0.13, HISS's by 0.18 and r²SCAN's by 0.28. Differences within a host missed by 0.14 eV, which is 90% of their mean size, though those over 0.2 eV had the right sign in 93% of pairs. The only three in oxides (Ga₂O₃ and ZnO) were all about 0.4 eV too shallow (34 to 71% of their depth). HSE06's gaps of GaN and AlN are 8% too narrow, and the other hybrids' 5 to 16% too wide. Oxides' gaps may be further off.", "relaxation_energies": "Missed. 20 were too large by 0.17 eV on average (53% of the measured mean), as an offset and not a factor, and the other hybrids' were larger still. In GaN about 0.07 eV of that comes from how the measured ones are defined. Changes within a host were good to 28%, and those over 0.1 eV had the right sign in 96% of pairs. Ten phonon energies were 37% too low, largely as they leave out the ions beyond the cell.", "light": "Missed. All 16 energies were too low, by 0.45 eV on average (17%; DD-r²SCAN's missed by 12% and HISS's by 11%) and by up to 1.3 in ZnO, though changes over 0.2 eV within a host all had the right sign. Ten widths in GaN were within 11% on average, but their order was unreliable.", "cross_sections": "Missed badly. 30 of 44 got a value. The 16 that release under three times their relaxation energy were off by a median factor of 10, and by up to 10⁵. The other 14 were off by a median factor of about 6,000, and by up to 10¹⁰ or more, nearly all too low, as were all 7 at attractive centres.", "barriers": "Missed. The cross-sections' own had a value for only 11, which missed by 0.02 eV on average, or as much as their size. Of the 16 classical barriers on the curves, 8 were under 0.1 eV, and the rest were 0.12 to 2.3 eV. So a high barrier or a small cross-section here doesn't show that the real capture is slow."}, "known_error": "A random sample, of 69 levels of 25 defects, was repeated in HSE06 in a cell about twice as large, at one k-point. In gaps over 2 eV the levels moved by 0.3% of the gap on average, the relaxation energies by 1.5% of their mean and the barriers by 5% of theirs. In narrower gaps those were 1.3%, 7% and 27%, the last mostly in a few cases. Cross-sections typically moved under twofold, but at worst by over 10⁵ (in Ge). By the later, fuller set of those repeats, about one in nine distances between the minima, and one in seven Huang–Rhys factors, moved by 10% or more. Searching 26 crossings in all coordinates changed their barriers by about 20% of their mean, and lowered 5 by over 0.1 eV. In a small cell, VASP's HSE06 repeated 172 sums of the two relaxation energies to 0.3% of their mean in the wider gaps, and to 0.5% in the narrower. In one more it ended in another electronic state, and was 55% higher. A barrier that rests on an extended curve is rough. Searching 61 defects again, with three times the random moves, found a lower state at 7 of their 183 stable charges (4%).", "definitions": "Q is the mass-weighted distance along the straight line from the higher charge's minimum (x = 0) to the lower's (x = 1). A charge's relaxation energy is its energy at the other's structure above its own minimum. Its phonon energy is from the cell's curvature along Q about that minimum, and its Huang–Rhys factor counts the phonons in its relaxation. A barrier on the curves is the least classical energy at which the two states meet, with the carrier at its band's edge. Tunnelling or a crossing off the line can make a real activation energy far lower, and a repulsive centre's field adds to it. Marcus's is (released − λ)²/4λ, for the mean relaxation energy λ, where the two are within twofold. A capture is inverted if it releases more than the final charge's relaxation energy. Light's energies are vertical ones, between the level and that band's edge. They're given where they lie in the gap and both charges keep the carrier on the defect, and don't show that it glows. A width is at half height, for a Gaussian. It takes one vibration along the line for all those in the cell, and so is narrower than they would give wherever soft and stiff ones both take part. A cross-section is for direct capture by many phonons alone, into one final structure, and is the coefficient over √(3kT/m), with the density-of-states mass. It leaves out capture through excited or hydrogen-like states, other vibrations, Auger capture and light, so a real one can be far larger. The carrier is taken to be in its band, though many oxides trap holes by themselves. A host's atom between the sites, with an empty site beside it, has sometimes just swung aside by about 1 Å, with its bonds whole. A small v is a vacancy.", "notes_with_values_in_HSE06_unless_they_name_another_method": ["In this host HSE06 traps a hole with no defect, about 0.11 eV from its band's edge. So a defect binds one only by as much as its level is deeper than that.", "Some of these results are doubtful; see the notes after them."], "band_gap_eV": {"HSE06": 5.72, "DD-r²SCAN": 6.58, "HISS": 6.58, "r²SCAN": 4.59}, "level_above_valence_band_eV": {"HSE06": 2.33, "DD-r²SCAN": 2.69, "HISS": 2.84, "r²SCAN": 1.57}, "distance_between_the_minima_u½Å": {"HSE06": 2.95, "DD-r²SCAN": 2.96, "HISS": 3.03, "r²SCAN": 2.81}, "longest_move_of_an_atom_Å": {"HSE06": 0.34, "DD-r²SCAN": 0.35, "HISS": 0.35, "r²SCAN": 0.33}, "part_of_each_relaxation_energy_from_ions_beyond_the_cell_eV": 0.28, "states": [{"charge": 3, "net_spin_μB": 1, "structure_in_HSE06": "One N lies 0.98 Å from a 3-fold site of O, with 1 N at 1.17 Å, 3 Hf at 2.28 to 2.87 Å and 5 O at 2.59 to 2.81 Å. One N lies 0.96 Å from a 3-fold site of O, with 1 N at 1.17 Å, 3 Hf at 2.33 to 2.84 Å and 7 O at 2.47 to 2.98 Å. Those two atoms are 1.17 Å apart.", "relaxation_energy_eV": {"HSE06": 1.49, "DD-r²SCAN": 1.55, "HISS": 1.64, "r²SCAN": 1.32}, "phonon_energy_meV": {"HSE06": 32, "DD-r²SCAN": 33, "HISS": 33, "r²SCAN": 32}, "Huang_Rhys_factor": {"HSE06": 41.0, "DD-r²SCAN": 42.0, "HISS": 45.0, "r²SCAN": 36.0}}, {"charge": 2, "net_spin_μB": 2, "structure_in_HSE06": "One N lies between the sites, with 1 N at 1.26 Å, 3 Hf at 2.21 to 2.91 Å and 4 O at 2.60 to 2.71 Å. One N lies 0.73 Å from a 3-fold site of O, with 1 N at 1.26 Å, 3 Hf at 2.27 to 2.41 Å and 4 O at 2.58 to 2.71 Å. A 3-fold site of O is empty, 1.04 Å from the N and 2.23 Å from the N. Those two atoms are 1.26 Å apart.", "relaxation_energy_eV": {"HSE06": 1.43, "DD-r²SCAN": 1.48, "HISS": 1.55, "r²SCAN": 1.32}, "phonon_energy_meV": {"HSE06": 38, "DD-r²SCAN": 38, "HISS": 39, "r²SCAN": 37}, "Huang_Rhys_factor": {"HSE06": 34.0, "DD-r²SCAN": 35.0, "HISS": 36.0, "r²SCAN": 31.0}}], "electron_capture": {"reaction": "N_O–N_O(+3) + e⁻ → N_O–N_O(+2)", "centre": "attractive", "energy_released_eV": {"HSE06": 3.39, "DD-r²SCAN": 3.89, "HISS": 3.74, "r²SCAN": 3.02}, "Marcus's_barrier_eV": {"HSE06": 0.64, "DD-r²SCAN": 0.93, "HISS": 0.72, "r²SCAN": 0.55}, "emitted_light_eV": {"HSE06": 1.96, "DD-r²SCAN": 2.41, "HISS": 2.19, "r²SCAN": 1.7}, "its_width_at_0_K_eV": {"HSE06": 0.54, "DD-r²SCAN": 0.55, "HISS": 0.56, "r²SCAN": 0.53}, "absorbed_light_that_frees_the_carrier_eV": {"HSE06": 4.87, "DD-r²SCAN": 5.44, "HISS": 5.37, "r²SCAN": 4.34}, "doubts_on_the_cross_section": "An attractive centre often captures much faster through its hydrogen-like states.", "direct_multiphonon_cross_section_at_300_K_cm²": {"HSE06": 3.4e-23, "DD-r²SCAN": "under 1e-24", "HISS": "under 1e-24", "r²SCAN": 2.6e-21}, "in_HSE06": {"coupling_eV_per_u½Å": 0.0074, "coupling_taken_at": "N_O–N_O(+2)", "Sommerfeld_factor_at_300_K": 31.0, "coefficient_at_300_K_cm³_per_s": 3.2e-16, "cross_section_cm²": {"150 K": 4.4e-24, "450 K": 3.9e-22}, "its_activation_energy_near_300_K_eV": 0.13}}, "hole_capture": {"reaction": "N_O–N_O(+2) + h⁺ → N_O–N_O(+3)", "centre": "repulsive", "energy_released_eV": {"HSE06": 2.33, "DD-r²SCAN": 2.69, "HISS": 2.84, "r²SCAN": 1.57}, "barrier_rests_on_an_extended_curve_in": "r²SCAN", "barrier_on_the_curves_eV": {"r²SCAN": 0.01}, "Marcus's_barrier_eV": {"HSE06": 0.13, "DD-r²SCAN": 0.23, "HISS": 0.24, "r²SCAN": 0.01}, "emitted_light_eV": {"HSE06": 0.85, "DD-r²SCAN": 1.14, "HISS": 1.21, "r²SCAN": 0.24}, "its_width_at_0_K_eV": {"HSE06": 0.59, "DD-r²SCAN": 0.61, "HISS": 0.63}, "absorbed_light_that_frees_the_carrier_eV": {"HSE06": 3.76, "DD-r²SCAN": 4.17, "HISS": 4.39, "r²SCAN": 2.89}, "doubts_on_the_cross_section": "With the coupling at N_O–N_O(+2) instead, HSE06 gives 1.4e-22 cm². A point charge overstates the repulsion of so heavy or weakly screened a carrier.", "direct_multiphonon_cross_section_at_300_K_cm²": {"HSE06": 2e-21, "DD-r²SCAN": 1.6e-22, "HISS": 1.3e-22, "r²SCAN": 4.7e-20}, "its_range_among_the_hybrids_in_decades": 1.2, "in_HSE06": {"coupling_eV_per_u½Å": 0.018, "coupling_taken_at": "N_O–N_O(+3)", "Sommerfeld_factor_at_300_K": 6.9e-06, "coefficient_at_300_K_cm³_per_s": 1.3e-14, "cross_section_cm²": {"150 K": 2.6e-23, "450 K": 2.1e-20}, "its_activation_energy_near_300_K_eV": 0.16}}, "agreement_between_methods": {"the_level_lies": {"in the gap's lower half": "HSE06, DD-r²SCAN, HISS and r²SCAN"}, "the_lower_barrier_on_the_curves_is": {"the hole's": "HSE06, DD-r²SCAN, HISS and r²SCAN"}, "the_electron's_capture_is": {"inverted": "HSE06, DD-r²SCAN, HISS and r²SCAN"}, "the_hole's_capture_is": {"inverted": "HSE06, DD-r²SCAN, HISS and r²SCAN"}, "range_of_λ_among_the_hybrids_as_percent_of_its_mean": 9}, "atoms_in_HSE06": {"orbital_that_takes_the_carrier": "By Löwdin's projections at x = 0.5 and one k-point, which can make like atoms differ, it has 39% on N1 (mostly p), 34% on N2 (mostly p) and 7% on Hf4 (mostly d), and 1% on the half of the atoms that is furthest from the defect.", "bonds_and_near_distances_that_change_most_Å_from_+3_to_+2": ["Hf4–N2 2.841 → 2.409", "Hf5–N2 3.019 → 3.258", "Hf3–N2 2.493 → 2.393", "N1–N2 1.165 → 1.256", "Hf7–O6 2.282 → 2.193", "Hf6–O2 2.135 → 2.064"], "columns": "atom | place at x = 0, in Å from the defect's middle | move to x = 1, in Å | moments at x = 0 and 1, in μB | Bader charges likewise", "nearest_atoms": ["N1 | -0.11 0.56 -0.12 | 0.04 -0.05 0.04 | 0.34 0.76 | -0.39 -0.64", "N2 | 0.11 -0.56 0.12 | 0.07 -0.04 0.33 | 0.35 0.64 | -0.40 -0.74", "Hf1 | -2.12 -0.15 0.67 | 0.08 0.01 -0.01 | 0.11 0.15 | 2.67 2.67", "Hf2 | 1.32 2.55 0.15 | -0.04 -0.05 0.01 | 0.04 0.07 | 2.73 2.74", "O1 | 0.43 -2.07 -1.80 | 0.00 0.00 0.00 | 0.00 0.01 | -1.34 -1.35", "Hf3 | 1.23 -2.79 0.04 | -0.03 0.06 0.03 | 0.02 0.06 | 2.76 2.76", "O2 | -1.01 0.53 2.30 | -0.04 0.03 0.10 | 0.01 0.02 | -1.38 -1.37", "O3 | 2.28 0.96 -1.07 | 0.02 -0.01 0.00 | 0.01 0.01 | -1.40 -1.40", "O4 | 1.79 1.05 1.59 | 0.06 0.01 0.01 | 0.00 0.01 | -1.40 -1.40", "O5 | -0.16 0.57 -2.72 | 0.01 0.01 -0.06 | 0.00 0.02 | -1.35 -1.35", "O6 | 2.02 -1.62 1.72 | 0.12 -0.03 0.03 | 0.01 0.02 | -1.41 -1.41", "Hf4 | 0.75 -0.44 2.88 | -0.02 -0.01 -0.09 | 0.01 0.08 | 2.76 2.75", "Hf5 | 1.59 -0.52 -2.51 | -0.02 0.01 0.02 | 0.01 0.01 | 2.79 2.79", "Hf6 | -2.19 2.06 3.21 | -0.01 0.01 0.01 | 0.00 0.00 | 2.79 2.78", "Hf7 | 2.92 -3.14 3.18 | 0.00 0.01 0.00 | 0.00 0.00 | 2.78 2.78"]}, "curves_in_HSE06": {"columns": "x | Q in u½Å | the cell's energy in eV above its own minimum, of N_O–N_O(+3) | of N_O–N_O(+2). Brackets mark a point that the curve leaves out, as one charge's electrons are changing their state there or before it, and a dash one that wasn't obtained.", "points": ["-1.65 | -4.88 | 2.619 | (5.272)", "-1.20 | -3.56 | 1.399 | (3.926)", "-0.77 | -2.27 | 0.584 | 2.834", "-0.35 | -1.04 | 0.128 | 1.883", "0.00 | 0.00 | 0.000 | 1.145", "0.25 | 0.74 | 0.070 | 0.691", "0.50 | 1.48 | 0.286 | 0.327", "0.75 | 2.21 | 0.662 | 0.087", "1.00 | 2.95 | 1.203 | 0.000", "1.32 | 3.90 | 2.149 | 0.164", "1.61 | 4.74 | (3.205) | 0.625", "1.89 | 5.57 | (4.109) | 1.431", "2.16 | 6.37 | – | 2.642"]}, "host_crystal": {"primitive_cell_Å": ["5.1136 0.0000 -0.0068", "0.0000 5.1816 0.0000", "-0.8647 0.0000 5.2237"], "supercell_matrix": [[-1, 2, -1], [1, 2, 1], [2, -1, -1]], "nearest_image_Å": 12.4, "means_over_directions_in_r²SCAN": {"optical_permittivity": 4.55, "static_permittivity": 17.6, "mean_longitudinal_optical_phonon_meV": 83}, "masses_of_one_band_and_valley_in_HSE06": {"electron": {"density_of_states": 1.6, "harmonic_mean": 1.3}, "hole": {"density_of_states": 3.1, "harmonic_mean": 2.7}}}, "notes_on_the_results": {"notes_with_values_in_HSE06_unless_they_name_another_method": ["This N_O–N_O(+2) lies 0.24 eV above the lowest that was found at that charge, and so is metastable. The level between the two charges' lowest states is at 2.09 eV from the valence band's edge.", "In N_O–N_O(+2), N has left its site."]}, "run_times": ["HSE06 relaxation and search for lower electronic states in our DFT code, 4 runs (144 atoms): 37 to 44 s each on one H100.", "HSE06 in our DFT code: both charges' relaxations, the points of both curves, and the searches for lower electronic states (144 atoms): 313 s on one H100.", "HSE06 relaxation of the perfect supercell, and band edges in the primitive cell, in our DFT code (144 atoms): 19 s on one H200.", "HSE06 electron–phonon couplings with the band edges in our DFT code (144 atoms): 207 s on one H100.", "DD-r²SCAN in our DFT code: both charges' relaxations, the points of both curves, and the searches for lower electronic states (144 atoms): 407 s on one H100.", "DD-r²SCAN relaxation of the perfect supercell, and band edges in the primitive cell, in our DFT code (144 atoms): 17 s on one H200.", "HISS in our DFT code: both charges' relaxations, the points of both curves, and the searches for lower electronic states (144 atoms): 454 s on one H100.", "HISS relaxation of the perfect supercell, and band edges in the primitive cell, in our DFT code (144 atoms): 49 s on one H200.", "r²SCAN in our DFT code: both charges' relaxations, the points of both curves, and the searches for lower electronic states (144 atoms): 2,191 s on 32 vCPUs (AMD EPYC 9755).", "r²SCAN relaxation of the perfect supercell, and band edges in the primitive cell, in our DFT code (144 atoms): 20 s on 32 vCPUs (AMD EPYC)."]}